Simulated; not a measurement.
{"formula": "ZnV2O6", "space_group": "Pbcn", "property": "Seebeck coefficient against doping and temperature", "of": {"carriers": "holes"}, "method": {"name": "Boltzmann equation at a constant relaxation time, on r²SCAN's bands with spin–orbit coupling", "program": "The DFT code and BoltzTraP2 26.3.1", "known_error": "In our only tests with gaps over 1 eV in r²SCAN, on three oxides and TiCoSb, whose gaps reach 2.2 eV, it fell short of all 14 measured coefficients, typically by a third. Our checks add no k-points between the lines that a note describes, so a value can occasionally be off by several times what they show, above all where many bands cross near an edge, as in a supercell."}, "notes": ["Each mass is that of one parabolic band with as many holes and the same conductivity or Seebeck coefficient.", "The values without an axis are for grains of all orientations side by side.", "While one sign of carrier conducts, the coefficient depends on how the relaxation time changes with energy, and not on its length. The second set of values has scattering in proportion to the density of states, which in doped crystals missed measurements by more, nearly always falling short, and sometimes had the wrong sign.", "Doping only moves the Fermi level in the static crystal's bands, which is crude at 10²¹ per cm³. Phonon drag and polarons are left out, and whether the crystal can be so doped or so heated isn't calculated.", "The remaining notes are on the crystal's structure and ground state.", "In our tests on thirteen oxides of pentavalent V, the gap in r²SCAN was from 13% narrower than the measured one to 30% wider, and more often wider."], "caution": "Some of these results are doubtful; see the notes after them.", "structure": {"cell": {"a": 13.515, "b": 5.589, "c": 4.778}, "sites": [["Zn", "4c", 0, 0.188, 0.25], ["V", "8d", 0.1627, 0.3158, 0.7464], ["O", "8d", 0.0837, 0.1247, 0.5988], ["O", "8d", 0.0984, 0.3997, 0.0516], ["O", "8d", 0.2467, 0.3644, 0.4046]], "relaxed_in": "r²SCAN", "starting_structure": "a calculated one from the Materials Cloud three-dimensional crystals database, as copied in the data set Massive Atomic Diversity"}, "values": {"net_doping_per_cm3": [1e+18, 1e+19, 1e+20, 1e+21], "seebeck_coefficient_microvolt_per_K": {"300 K": [792, 594, 396, 200], "600 K": [843, 645, 446, 247], "900 K": [869, 670, 472, 272]}, "seebeck_coefficient_with_scattering_by_density_of_states_microvolt_per_K": {"300 K": [750, 552, 356, 176], "600 K": [831, 633, 435, 239], "900 K": [863, 665, 466, 268]}, "seebeck_coefficient_by_axis_microvolt_per_K": {"a": {"300 K": [794, 596, null, null], "600 K": [null, null, null, null], "900 K": [null, null, null, null]}, "b": {"300 K": [806, 607, 409, 215], "600 K": [861, 663, 464, 265], "900 K": [887, 688, 490, 291]}, "c": {"300 K": [784, 586, 388, 195], "600 K": [843, 645, 447, 248], "900 K": [867, 669, 470, 271]}}, "conductivity_over_relaxation_time_1e18_per_ohm_m_s": {"300 K": [0.0067, 0.067, 0.67, 6.3], "600 K": [0.0051, 0.051, 0.51, 4.9], "900 K": [0.0041, 0.041, 0.41, 4.0]}, "conductivity_over_relaxation_time_by_axis_1e18_per_ohm_m_s": {"a": {"300 K": [0.0085, 0.085, null, null], "600 K": [null, null, null, null], "900 K": [null, null, null, null]}, "b": {"300 K": [0.0035, 0.035, 0.35, 3.4], "600 K": [0.003, 0.03, 0.3, 3.0], "900 K": [0.0027, 0.027, 0.27, 2.6]}, "c": {"300 K": [0.0081, 0.081, 0.8, 7.4], "600 K": [0.006, 0.06, 0.6, 5.7], "900 K": [0.0049, 0.049, 0.48, 4.7]}}, "fermi_level_below_the_valence_band_top_eV": {"300 K": [-0.18, -0.12, -0.06, 0.01], "600 K": [-0.41, -0.29, -0.17, -0.04], "900 K": [-0.65, -0.47, -0.29, -0.11]}, "conductivity_mass_in_electron_masses": {"300 K": [4.2, 4.2, 4.2, 4.5], "600 K": [5.5, 5.5, 5.6, 5.8], "900 K": [6.8, 6.8, 6.9, 7.1]}, "seebeck_mass_in_electron_masses": {"300 K": [10, 10, 10, 9.6], "600 K": [7.5, 7.5, 7.5, 7.2], "900 K": [6.1, 6.1, 6.1, 5.9]}, "highest_power_factor_over_relaxation_time_1e10_W_per_m_K2_s": {"300 K": 25, "600 K": 30, "900 K": 30}, "doping_at_that_power_factor_per_cm3": {"300 K": 1e+21, "600 K": 1e+21, "900 K": 1e+21}, "seebeck_coefficient_at_that_power_factor_microvolt_per_K": {"300 K": 200, "600 K": 247, "900 K": 272}, "gap_of_these_bands_eV": 2.45}, "ground_state": {"method": "r²SCAN", "program": "dft", "energy_above_hull_meV_per_atom": 11, "magnetic_order": "none"}, "notes_on_the_results": {"notes": ["The bands have a gap of 2.45 eV, against a gap of 2.45 eV without spin–orbit coupling.", "The sums count the calculated bands' states within 1.2 eV of the band edges, with BoltzTraP2's limit on the Fermi function's argument (fd._FD_XMAX) set to 60. For the second set, our script finds the mean squared velocity at each energy in bins of 0.005 meV, on up to eight randomly shifted k-meshes.", "BoltzTraP2 interpolated the bands from 657 k-points that symmetry leaves distinct, and misses further points near the edges by about 1 meV. The crystal's lattice planes lie up to 13.5 Å apart, so each k-point near a band edge was put on a line of 16 across the zone, at right angles to those planes. As a check, the sums were repeated with lines of half as many, and with a Fourier series that is smoother from one line to the next, each time with other random shifts. That changes the given tables of Seebeck coefficients and conductivities by 5% or less, with a coefficient's size taken as at least 86 μV/K and at most 500. Any that it changes by over 5%, or doesn't give, is null, as is an axis's coefficient wherever its conductivity is. So is any mass or power factor that rests on one, or itself changes by over 10%, or whose best doping isn't settled.", "The highest power factor is sought among the dopings of 10¹⁷ to 10²¹ per cm³ that give the coefficient the carriers' own sign, and leave the Fermi level within 0.5 eV of the gap. At 300, 600 and 900 K it is still rising at one of those limits.", "The remaining notes are on the crystal's structure and ground state.", "Another structure of this formula, one from the Materials Project in space group C2/m, lies 6 meV per atom below the crystal."]}, "run_times": {"this_property": ["r²SCAN+SOC single point with band energies, 3 runs (36 atoms, 24 k-points): from 36 s (bands at 27 k-points) to 98 s (bands at 110 k-points) on 16 vCPUs (AMD EPYC), summing to 3.0 min.", "r²SCAN+SOC single point with band energies, 5 runs (36 atoms, 24 k-points, bands at 106 k-points): 1.8 to 4.8 min each on 16 vCPUs (Intel Xeon), summing to 18 min.", "BoltzTraP2, band interpolation and Boltzmann transport, 3 runs (36 atoms, 41 bands): from 33 s to 50 s (both of those: 657 irreducible k-points) on 4 vCPUs (AMD EPYC), summing to 2.0 min.", "Together these used 5.8 vCPU-hours."]}}